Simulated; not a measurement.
{"formula": "ErV2Al20", "space_group": "Fd-3m", "property": "electric field gradients and quadrupole couplings", "method": {"name": "r²SCAN", "program": "our DFT code", "known_error": "In our tests on 74 crystals, 83 quadrupole couplings of various elements lay typically 10% from the measured ones, and within 25% four times in five, though small ones can be far off."}, "notes": ["The gradients are for atoms at rest. Vzz is the tensor's principal value of largest size. A coupling is the size of eQVzz/h, for the isotope's tabulated quadrupole moment Q (Stone, IAEA, INDC(NDS)-0833, 2021). A site's number counts its element's sites in the structure's order.", "In our tests on five metals of lanthanides with 4f in the core, each relaxed in both codes, our DFT code's and VASP's gradients at atoms other than the lanthanide and Pt differed by up to a quarter, and small ones and their asymmetries by more.", "Any hyperfine field from the 4f moments of Er is left out.", "The remaining notes are on the crystal's structure and ground state.", "Er is calculated as trivalent, with its 4f electrons held in the core, so their moment and levels are left out. Its PAW file is pslibrary's, regenerated with an added f projector that was set by agreement with VASP."], "caution": "Some of these results are doubtful; see the notes after them.", "values": {"sites": {"Er": {"Vzz_1e21_V_per_m2": 0.0}, "V": {"Vzz_1e21_V_per_m2": -2.44, "asymmetry": 0.0, "isotope": "51V", "quadrupole_coupling_size_MHz": 3.06, "highest_NQR_line_MHz": 0.656}, "Al1": {"Vzz_1e21_V_per_m2": -1.13, "asymmetry": 0.0, "Vzz_axis": "along ⟨111⟩ (towards a neighbouring Er)", "isotope": "27Al", "quadrupole_coupling_size_MHz": 4.02, "highest_NQR_line_MHz": 1.21}, "Al2": {"Vzz_1e21_V_per_m2": -3.59, "asymmetry": 0.19, "Vzz_axis": "along ⟨110⟩ (towards a neighbouring V)", "isotope": "27Al", "quadrupole_coupling_size_MHz": 12.7, "highest_NQR_line_MHz": 3.79}, "Al3": {"Vzz_1e21_V_per_m2": 1.63, "asymmetry": 0.27, "Vzz_axis": "along ⟨110⟩", "isotope": "27Al", "quadrupole_coupling_size_MHz": 5.77, "highest_NQR_line_MHz": 1.71}}}, "structure": {"origin_choice": 2, "cell": {"a": 14.377}, "sites": [["Er", "8a", 0.125, 0.125, 0.125], ["V", "16d", 0.5, 0.5, 0.5], ["Al", "16c", 0, 0, 0], ["Al", "48f", 0.4867, 0.125, 0.125], ["Al", "96g", 0.059, 0.059, 0.3253]], "relaxed_in": "r²SCAN", "starting_structure": "a measured one from the Crystallography Open Database"}, "ground_state": {"method": "r²SCAN", "program": "our DFT code", "energy_above_hull_meV_per_atom": 0, "magnetic_order_without_4f_moments": "none"}, "notes_on_the_results": {"notes": ["By Löwdin's projections, Al1's p orbital along the axis of Vzz holds 0.70 electrons, and the two across it 0.61 each on average; Al2's p orbital along the axis of Vzz holds 0.83 electrons, and the two across it 0.67 each on average; Al3's p orbital along the axis of Vzz holds 0.68 electrons, and the two across it 0.74 each on average. These counts move charge from anions to cations, so they compare only between sites with like neighbours, and to about 0.03 electron. In our tests an imbalance of under 0.2 electron followed the gradient poorly.", "At V, a coarser mesh of k-points may change the gradient by up to a quarter, or by 0.04 × 10²¹ V/m² where it is small."]}, "run_times": {"this_property": ["Our DFT code, r²SCAN single point with electric field gradients, 2 runs (46 atoms): 10 s (4×4×4 k-mesh) and 11 s (5×5×5 k-mesh) on 16 vCPUs (AMD EPYC).", "Our DFT code, r²SCAN single point (46 atoms, 5×5×5 k-mesh): 21 s on 16 vCPUs (AMD EPYC).", "Together these used 11 vCPU-minutes."]}}